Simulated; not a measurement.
{"formula": "CeAsSe", "space_group": "Pnma", "property": "a calculation that gave no result", "of": {"calculation": "magnetocrystalline anisotropy", "settings": {"functional": "r2SCAN", "self-consistent": false}}, "method": {"name": "magnetocrystalline anisotropy, for the crystal as relaxed in r²SCAN", "program": "dft"}, "notes": ["The remaining notes are on the crystal's structure and ground state.", "r²SCAN leaves the 4f electron of trivalent Ce at the Fermi level, which can make an insulator a metal. A partly filled 4f shell has several states in r²SCAN, and a calculation can end in one that is up to 0.1 eV per atom above the lowest.", "r²SCAN can give a metal moments that are too large, or that the real one lacks, and can choose the wrong order."], "caution": "The crystal's structure or ground state is in some doubt; see the notes after the results.", "structure": {"cell": {"a": 5.815, "b": 5.791, "c": 17.806}, "sites": [["Ce", "4c", 0.0103, 0.25, 0.1374], ["Ce", "4c", 0.4884, 0.25, 0.856], ["As", "8d", 0.2139, 0.0335, 0.5018], ["Se", "4c", 0.008, 0.25, 0.3126], ["Se", "4c", 0.4915, 0.25, 0.6825]], "relaxed_in": "r²SCAN", "starting_structure": "a measured one from the Crystallography Open Database"}, "ground_state": {"method": "r²SCAN", "program": "dft", "energy_above_hull_meV_per_atom": 0, "magnetic_order": "ferromagnetic", "kind_of_order_is_decided_in_this_method": false}, "notes_on_the_results": {"notes": ["The anisotropy is not settled, since the spins' response to spin–orbit coupling could not be solved.", "The remaining notes are on the crystal's structure and ground state.", "The magnetic order is undecided, since the lowest states are too close to rank with confidence."]}, "run_times": {"this_calculation": ["r²SCAN single point with force-theorem magnetic anisotropy, stopped by an error (24 atoms, 96 k-points, spin-polarised): 5.6 min on 16 vCPUs (AMD EPYC)."]}}